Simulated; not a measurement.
{"step": "Co(iPr-dad)2* → Co(CH3CH(CH3)NCHCNCH(CH3)CH3)(iPr-dad)* + H*", "covered_by": "N(CH3)2*, 3 in the cell, or 1.9 a nm²", "abbreviations": {"iPr-dad": "1,4-diisopropyl-1,4-diazabutadiene, C8H16N2"}, "face": "CoSi(100)", "about": "Part of a network of reactions for the thermal atomic layer deposition of CoSi on itself. The slab was cut from the crystal at rev-vdW-DF2's lattice (a = 4.419 Å), and is 7.5 Å thick, with its lowest 50% of atoms held and Co and Si outermost. In rev-vdW-DF2 it had the lowest surface energy, by only 1 to 3%, of 29 endings of 6 low-index faces that aren't polar, each in its smallest cell, at chemical potentials midway between those of the film's equilibria with its two neighbouring solids. In rev-vdW-DF2's tests of this slab with Cl, CO and an adatom, a finer k-mesh than the energies' moved an energy of adsorption by up to 0.008 eV (0.5%), a wider cell (where the site was the same) by 0.005 eV (0.3%), and more held layers by 0.01 eV (0.7%), where the percentages are of those energies' mean size. The clean slab has no moment in rev-vdW-DF2, but r²SCAN+rVV10 has a magnetic state that is 20 meV an atom lower, which isn't used.", "method": "Plane-wave PAW DFT in our DFT code. rev-vdW-DF2 made the structures and vibrations, from starts that learned potentials proposed, and r²SCAN+rVV10, optB88-vdW and RPBE are single points on those structures. optB88-vdW is close kin to rev-vdW-DF2, so their agreement shows little. RPBE has no dispersion, so it binds large fragments too weakly, to the slab and to each other. A star marks what is adsorbed. Energies are electronic, with no zero-point energy unless they say so. PET-MAD ran with D3 dispersion. The slab is Co64Si64, with its lowest 64 atoms held, in a cell of 1.56 nm² by 30 Å, with a dipole correction. Its k-mesh is 2×2 shifted for structures and 2×2 shifted for energies, which are extrapolated from a Gaussian smearing of 0.2 eV. Each energy had a search for lower electronic states. rev-vdW-DF2's also tested for a magnet, and the other methods have spin only where it found one. In a bond or a structure the slab's atoms are marked (s) and the layer's (l), and z is from the slab's highest atom under the layer alone. Atoms count as bonded within 1.22 times the sum of their covalent radii plus 0.1 Å, and hollows of different stacking aren't told apart. Wavenumbers are with the slab held still, so by the reduced mass the stretch of a bond to one of its atoms is too low, by up to about half where that atom is much the lighter. The layer is held still too, so the stretch of a heavy atom's bond to one of its light atoms can be several times too low. The layer's copies are spectators, and whatever the equation names is added to them. Every structure has that same count, which stay whole on the slab but are arranged anew, and its energy is taken against the layer alone, as its own search arranged it, which needn't be the lowest way. What is added can squeeze the spectators into the rest of a small cell, which can cost more than on a wide face at this coverage. Only a metal atom that is added, bare or in a complex, may bond to spectators, and not if one of its ligands is their like. Any other bond to one counts as another species, and so as another step. Whether such a layer would form, or last at a process's temperature, isn't tested here. Each reactant and product is at its lowest found, in a cell of its own with the whole layer. But Co(iPr-dad)2* was sought by landing the free molecule, so a lower form may lie behind a barrier. A path may pass through such a form, and the values still count from the given one.", "the_layer_alone_in_rev-vdW-DF2": {"copies_by_their_bonds": {"N to 1 Co and 1 Si": 3}}, "search": "The learned potential PET-MAD began 18 scans and 40 guesses with the bonds half made, tried tops in 64 further arrangements of the spectators, and refined the lowest. DFT tried 3 of its lowest paths, and a lower one may exist. Moves between sites, of the spectators too, are taken to be faster than the step.", "known_errors": ["Against 15 barriers of small molecules on Ru, Rh, Ir and NiAl, derived from measurements (three are those of functionals that match molecular beams, one of them RPBE), the mean absolute error was 0.41 eV (46% of the mean size) in rev-vdW-DF2, 0.50 (55%) in r²SCAN+rVV10, 0.35 (39%) in optB88-vdW and 0.16 (18%) in RPBE. On average rev-vdW-DF2 put the 7 from the gas 0.56 eV (77%) too low, the 5 splittings on the surface 0.29 eV (31%) too low and the 3 recombinations 0.28 eV (22%) too high. In rev-vdW-DF2, 29 differences between them of over 0.2 eV (0.87 on average) were 58% off, and 86% had the right sign. So rev-vdW-DF2 missed our pass mark (0.2 eV and 25%, with differences under 50% off and 85% right in sign). RPBE met it. Trends between faces are barely tested. No measured case had a halogen, a precursor or a large ligand, or was on Mo or a silicide.", "In all 26 whole reactions that were checked against tabulated enthalpies (of metal halides, carbonyls and RuO₄), all four methods put the way from the gaseous precursor to the film too far uphill, by a mean 1.6 to 1.9 eV a molecule (47% to 57% of the mean size). Their spread doesn't show this error, and how it's shared among the steps is unknown.", "That check is of clean faces. Among spectators only two values were checked, water's binding among O on Ru and CO's barrier to burning among O on Rh (with 0.44 of a layer, against the measured 0.5), and the mean absolute error was 0.18 eV (20% of the mean size) in rev-vdW-DF2, 0.33 (37%) in r²SCAN+rVV10, 0.18 (21%) in optB88-vdW and 0.27 (30%) in RPBE. These are too few for a pass.", "A lower arrangement may exist. A fragment that is no step's reactant has seldom had such a start.", "Of 161 random states and tops on covered faces, a search twice as long from another seed found one lower by over 0.1 eV for 29 (18%), by 1.12 eV at most, and only a higher one for 25. It found one for 1 of the 2 that had none.", "In 14 random cases with no spin in the narrower cells, VASP's r²SCAN+rVV10 gave the saddles' heights over their two ends within 0.008 eV of this program's on average (1.0% of their mean size), and 0.04 eV at worst."], "outcome": "The top is a saddle that was converged on DFT's forces, with a negative curvature along its mode. DFT relaxations from its two sides gave the structures before and after it. Those could stop at 0.05 eV/Å, so either may be a shelf and no true minimum.", "top_above_the_reactants_eV": {"covered": {"rev-vdW-DF2": 0.5, "r²SCAN+rVV10": 0.8, "optB88-vdW": 0.48, "RPBE": -0.32, "range": "1.12 eV, 213% of their mean size (0.32 eV without RPBE)"}, "clean": {"rev-vdW-DF2": 0.82, "r²SCAN+rVV10": 0.99, "optB88-vdW": 0.85, "RPBE": 0.31}}, "top_above_the_free_molecule_eV": {"covered": {"rev-vdW-DF2": -0.84, "r²SCAN+rVV10": -0.6, "optB88-vdW": -1.11, "RPBE": 1.99, "range": "3.10 eV, 273% of their mean size (0.51 eV without RPBE)", "signs": "differ, but only by RPBE's"}, "clean": {"rev-vdW-DF2": -1.35, "r²SCAN+rVV10": -1.13, "optB88-vdW": -1.44, "RPBE": 1.06}}, "rise_of_the_top_from_the_clean_face_eV": {"rev-vdW-DF2": 0.51, "r²SCAN+rVV10": 0.52, "optB88-vdW": 0.33, "RPBE": 0.93, "range": "0.60 eV, 105% of their mean size (0.19 eV without RPBE)", "signs": "agree"}, "rates": {"about": "By transition-state theory, at kT/h over the highest in free energy of the top and the two sides, with no tunnelling, diffusion or count of equivalent paths. Where two fragments meet, a constant is per site, and is to be multiplied by both coverages. The adsorbate's atoms vibrate harmonically on a rigid slab, with imaginary modes and those under 50 cm⁻¹ raised to that, which understates the entropy of what is loosely bound. They leave out the layer's own vibrations and the entropy of its arrangements. The products apart have no energy here, so no rise to them is counted.", "°C": [200, 300, 400], "forward": {"rev-vdW-DF2_zero_point_change_to_the_top_eV": -0.15, "rev-vdW-DF2_prefactor_over_the_top_at_300_°C_per_s": "1.5e+15", "log10_rate_constant_per_s": {"rev-vdW-DF2": [11.3, 12.1, 12.7], "r²SCAN+rVV10": [8.1, 9.5, 10.5], "optB88-vdW": [11.5, 12.3, 12.8], "RPBE": [13.0, 13.1, 13.1], "range": [4.9, 3.6, 2.6], "range_without_RPBE": [3.4, 2.8, 2.3]}}, "from_the_gas": {"about": "Of an ideal gas that is trapped at every collision, and then either leaves or takes this step, on 15 sites a nm². It assumes a free way to where the path begins, which may be a ready hole in the layer, so the real chance may be orders of magnitude lower.", "collisions_per_site_and_s_at_10_Pa": [4400.0, 4000.0, 3700.0], "log10_chance_per_collision_if_the_way_in_is_free": {"rev-vdW-DF2": [0.0, -0.3, -1.0], "r²SCAN+rVV10": [-0.9, -2.0, -2.8], "optB88-vdW": [0.0, 0.0, 0.0], "RPBE": [-35.5, -31.1, -27.9], "range": [35.5, 31.1, 27.9], "range_without_RPBE": [0.9, 2.0, 2.8]}}}, "in_rev-vdW-DF2": {"apart": {"Co(iPr-dad)2*": "H to 1 Co; N to 1 Si; C to 1 Co"}, "along_the_path": {"before": {"eV_against_the_top_on_the_structures_mesh": -0.44, "parting_C41–H42_Å": 1.1, "bonded": "C to 1 Co"}, "top": {"eV_against_the_top_on_the_structures_mesh": 0.0, "parting_C41–H42_Å": 1.68, "bonded": "C to 1 Co; H to 1 Co"}, "after": {"eV_against_the_top_on_the_structures_mesh": -0.14, "parting_C41–H42_Å": 2.28, "bonded": "C to 1 Co and 1 Si; H to 1 Co and 1 Si"}}, "at_the_top": {"bonds_to_the_slab_Å": {"C41–Co(s)": [1.96], "H42–Co(s)": [1.5]}, "own_bonds_Å": {"C2–C6": 1.53, "C6–C8": 1.53, "Co1–N12": 1.84, "C6–N12": 1.47, "N12–C13": 1.34, "C13–C15": 1.4, "Co1–N17": 1.85, "C15–N17": 1.34, "N17–C18": 1.47, "C18–C20": 1.53, "C18–C24": 1.53, "C28–C32": 1.53, "C32–C34": 1.53, "Co1–N38": 1.85, "C32–N38": 1.48, "N38–C39": 1.33, "C39–C41": 1.46, "Co1–N43": 1.9, "C41–N43": 1.35, "N43–C44": 1.47, "C44–C46": 1.52, "C44–C50": 1.53}, "bader_charge_e": -0.18, "bader_charges_e": {"Co1": 0.95, "C2": 0.03, "C6": 0.35, "C8": 0.03, "N12": -1.03, "C13": 0.43, "C15": 0.46, "N17": -1.05, "C18": 0.34, "C20": 0.02, "C24": 0.01, "C28": 0.02, "C32": 0.34, "C34": 0.02, "N38": -1.08, "C39": 0.47, "C41": 0.27, "N43": -1.07, "C44": 0.35, "C46": 0.01, "C50": 0.02}, "work_function_eV": {"the_layer_alone": 3.86, "with_it": 3.32}, "moment_of_the_cell_μB": 0.22, "wavenumbers_cm-1": "604i 39 46 50 53 55 69 76 80 86 91 94 102 111 122 129 146 157 167 187 209 220 227 240 243 247 252 257 258 264 274 282 306 318 321 337 368 392 398 401 413 434 444 461 472 500 514 523 542 581 600 628 634 684 698 724 804 805 824 837 852 864 887 902 905 906 916 920 923 928 931 947 993 1019 1060 1067 1079 1095 1103 1105 1108 1114 1124 1128 1151 1154 1154 1156 1210 1246 1253 1268 1286 1298 1303 1312 1314 1320 1327 1335 1342 1343 1344 1345 1354 1364 1364 1381 1399 1402 1417 1420 1422 1425 1427 1429 1433 1434 1436 1440 1442 1444 1446 1447 1452 1456 1463 1905 2786 2860 2874 2919 2927 2929 2937 2942 2944 2945 2960 2960 2968 2979 2987 2990 2995 3003 3004 3006 3007 3007 3012 3013 3015 3016 3016 3024 3055 3078 3097", "to_the_nearest_spectators_Å": ["H30–H(l) 2.26", "H22–H(l) 2.30", "C39–H(l) 2.58"], "structure_Å": "Co1 0.00 0.00 4.26; C2 0.70 1.86 7.88; H3 1.60 2.26 8.36; H4 0.03 1.48 8.66; H5 0.18 2.69 7.37; C6 1.08 0.76 6.88; H7 1.81 1.17 6.17; C8 1.74 -0.44 7.59; H9 1.05 -0.89 8.32; H10 2.64 -0.11 8.12; H11 2.02 -1.21 6.85; N12 -0.07 0.33 6.07; C13 -1.15 -0.18 6.69; H14 -1.25 -0.19 7.78; C15 -2.10 -0.70 5.81; H16 -3.10 -1.03 6.10; N17 -1.68 -0.72 4.54; C18 -2.63 -0.93 3.43; H19 -2.03 -1.21 2.56; C20 -3.64 -2.04 3.70; H21 -3.15 -2.97 4.01; H22 -4.20 -2.23 2.77; H23 -4.38 -1.76 4.47; C24 -3.32 0.40 3.08; H25 -3.98 0.27 2.20; H26 -3.95 0.75 3.92; H27 -2.58 1.17 2.84; C28 -0.13 3.59 3.52; H29 0.00 3.73 2.43; H30 -1.07 3.07 3.70; H31 -0.19 4.59 3.98; C32 1.03 2.80 4.12; H33 0.86 2.71 5.20; C34 2.38 3.49 3.90; H35 3.20 2.90 4.34; H36 2.60 3.64 2.83; H37 2.37 4.48 4.38; N38 1.01 1.41 3.60; C39 1.26 1.23 2.31; H40 1.53 2.05 1.65; C41 1.19 -0.14 1.82; H42 2.62 -0.86 1.31; N43 0.70 -0.95 2.77; C44 0.95 -2.40 2.81; H45 1.50 -2.66 1.89; C46 -0.31 -3.26 2.84; H47 -0.03 -4.32 2.82; H48 -0.96 -3.06 1.96; H49 -0.91 -3.06 3.75; C50 1.83 -2.71 4.02; H51 1.31 -2.45 4.95; H52 2.07 -3.79 4.05; H53 2.78 -2.15 3.97; Co(s) 1.91 -0.51 0.03; H(l) -2.71 4.54 3.22; H(l) -5.21 -4.08 1.85; H(l) 3.83 1.18 2.59"}}, "notes": ["Where a top lies below the reactants or the products, the barrier is only the rise to the higher of those.", "In RPBE the reactant lies above the free molecule at this structure, so barriers and rates from that state mean little there."], "doubts": ["The barrier to getting through the layer from the gas has no estimate here, and may be what limits this step.", "Some of these results are doubtful; see the notes after them."], "notes_on_the_results": {"doubts": ["Co(iPr-dad)2* has a moment, but r²SCAN+rVV10 would make the whole slab a magnet. So that method ran without spin, and its energy includes rev-vdW-DF2's change with spin, of -0.00 eV.", "Co(iPr-dad)2* on the clean face has a moment, but r²SCAN+rVV10 would make the whole slab a magnet. So that method ran without spin, and its energy includes rev-vdW-DF2's change with spin, of -0.00 eV.", "The top has a moment, but r²SCAN+rVV10 would make the whole slab a magnet. So that method ran without spin, and its energy includes rev-vdW-DF2's change with spin, of -0.00 eV.", "The clean face's top has a moment, but r²SCAN+rVV10 would make the whole slab a magnet. So that method ran without spin, and its energy includes rev-vdW-DF2's change with spin, of -0.02 eV."]}, "run_times": ["a search for a fragment's layers with the learned potential PET-MAD (218 atoms): 4,322 s on 16 vCPUs (AMD EPYC).", "anneals by molecular dynamics, and relaxations with a learned potential, and not DFT (155 atoms): 152 s on one shared H100.", "relaxations with a learned potential, and not DFT (155 atoms): 2 s on one shared H100.", "rev-vdW-DF2 relaxation of a slab in our DFT code, 4 runs (155 atoms): 163 to 366 s each on 16 vCPUs (AMD EPYC, Intel Xeon).", "rev-vdW-DF2 single point on a slab in our DFT code, with a search for lower electronic states, 5 runs (155 to 208 atoms): 155 to 7,031 s each on 16 vCPUs (AMD EPYC, Intel Xeon).", "a search for a fragment's poses with the learned potential PET-MAD (181 atoms): 3,180 s on 16 vCPUs (Intel Xeon).", "a search for a step's saddles with the learned potential PET-MAD, 2 runs (181 to 208 atoms): 2,018 to 3,303 s each on 16 vCPUs (Intel Xeon).", "a search for a fragment's poses among spectators with the learned potential PET-MAD (208 atoms): 1,412 s on 16 vCPUs (Intel Xeon).", "rev-vdW-DF2 search for a saddle and its ends in our DFT code, with the learned potential PET-MAD choosing the steps (208 atoms): 17,389 s on 16 vCPUs (Intel Xeon).", "r²SCAN+rVV10 single point on a slab in our DFT code, with a search for lower electronic states, 2 runs (155 to 208 atoms): 358 to 1,195 s each on 16 vCPUs (AMD EPYC, Intel Xeon).", "optB88-vdW single point on a slab in our DFT code, with a search for lower electronic states, 2 runs (155 to 208 atoms): 136 to 3,228 s each on 16 vCPUs (Intel Xeon).", "RPBE single point on a slab in our DFT code, with a search for lower electronic states, 2 runs (155 to 208 atoms): 153 to 4,010 s each on 16 vCPUs (Intel Xeon).", "rev-vdW-DF2 force constants of an adsorbate by finite differences in our DFT code, 9 runs (208 atoms): 3,799 to 10,636 s each on 16 vCPUs (Intel Xeon)."]}